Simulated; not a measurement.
{"formula": "C3H4LiN7O", "space_group": "P-1", "property": "lattice thermal conductivity", "of": {"temperature_K": 300}, "method": {"name": "the phonons' Boltzmann equation with three-phonon, four-phonon and isotope scattering, and wave-like tunnelling between branches, on forces from r²SCAN+rVV10", "program": "The DFT code, and phono3py 4.13, with our own scripts for the force constants, the four-phonon rates and the isotopes' scattering", "known_error": "In our test of r²SCAN+rVV10 near 300 K on 14 crystals of layers or chains, and none of molecules, it was typically a factor of 1.4 from the measured value, and mostly too high. None of those was a metal or a magnet, or held hydrogen. Our first tests had four-phonon rates from the quartic constants alone. With this record's method, on r²SCAN's or r²SCAN+rVV10's forces from the DFT code, 68 crystals' conductivities near 300 K lay a median of 12% above their measured values, and missed them by a factor of 1.3 on average. Most of those have no molecular ion."}, "notes": ["The conductivity is a mean over directions, for the perfect lattice as it is at 0 K, whether or not that survives to this temperature.", "The force constants were fitted to the forces in 142 randomly displaced supercells, with Born charges found by perturbation theory with r²SCAN.", "Across weak bonds the value is the least sure: in three layered crystals, other random supercells moved it by 11 to 24%, and the ratio of the best direction to the worst by up to 37%.", "The strongest bonds set the cubic forces' share, which says little of a loosely held atom.", "The carriers' medians are weighted by the heat that each mode carries, and that of the free path needn't be the product of the other two. These medians follow whichever modes still carry the heat, so more scattering can raise them.", "The carriers' speed along a direction is only its part that way, and the figures that name no direction are of the mean.", "Branches are counted from the lowest at each wavevector.", "The phonons' mesh has 165 wavevectors, and a listed mode's share of the heat is that of all its equivalent wavevectors together. The modes nearest Γ also stand for the longer waves that the mesh misses, so their shares, and those of the lowest frequencies, depend on the mesh.", "Tunnelling between branches is in the conductivity, and is left out of the shares of the heat and of the medians.", "Hydrogen's zero-point motion is large, and its effect on the force constants is left out. In our test, r²SCAN gave LiH 1.5 times its measured conductivity, and NaH 3 times a pressed pellet's.", "An element's sites are numbered in the order in which the structure lists them.", "Wavevectors q are in the reciprocal axes of the conventional cell.", "The remaining notes are on the crystal's structure and ground state.", "The gap in r²SCAN+rVV10 is typically 20 to 30% too narrow, by our tests."], "caution": "Some of these results are doubtful; see the notes after them.", "values": {"conductivity_W_per_m_K": 3.7, "conductivity_by_axis_W_per_m_K": {"a": 4.0, "b": 2.0, "c": 4.3}, "principal_conductivities_W_per_m_K": [1.6, 4.1, 5.4], "isotopically_pure_conductivity_W_per_m_K": 3.7, "conductivity_in_100_nm_grains_W_per_m_K": 3.0, "conductivity_by_axis_within_one_100_nm_grain_W_per_m_K": {"a": 3.5, "b": 1.7, "c": 3.4}, "frequency_below_which_heat_is_carried_in_100_nm_grains_cm-1": {"50%": 68, "90%": 141}, "percent_of_heat_by_the_lowest_three_branches_in_100_nm_grains": 56, "lattice_thermal_diffusivity_mm2_per_s": 2.0, "isochoric_heat_capacity_MJ_per_m3_K": 1.81, "heat_carriers": {"median_free_path_nm": 17, "median_speed_km_per_s": 2.9, "median_lifetime_ps": 5.3, "percent_of_heat_capacity_that_carries_half_the_heat": 1.9}, "heat_carriers_along_the_best_direction": {"median_speed_km_per_s": 2.9, "median_lifetime_ps": 5.6, "percent_of_heat_capacity_that_carries_half_the_heat": 0.69}, "heat_carriers_along_the_worst_direction": {"median_speed_km_per_s": 1.7, "median_lifetime_ps": 5.6, "percent_of_heat_capacity_that_carries_half_the_heat": 0.81}, "frequency_below_which_heat_is_carried_cm-1": {"50%": 62, "90%": 129}, "percent_of_heat_by_frequency_cm-1": {"0 to 20": 10, "20 to 40": 17, "40 to 60": 22, "60 to 80": 17, "80 to 100": 12, "100 to 120": 9, "120 to 140": 5, "140 to 160": 3, "160 to 180": 1, "over 180": 5}, "percent_of_heat_by_branch": {"1": 33, "2": 18, "3": 11, "4": 4, "5": 6, "6": 4, "7 to 96": 23}, "modes_that_carry_the_most_heat": [{"branch": 1, "at": "q = (1/11, 0, 0)", "equivalent_wavevectors": 2, "frequency_cm-1": 17, "speed_km_per_s": 6.0, "lifetime_ps": 23, "percent_of_heat": 7.4}, {"branch": 1, "at": "q = (2/11, 0, 0)", "equivalent_wavevectors": 2, "frequency_cm-1": 34, "speed_km_per_s": 5.8, "lifetime_ps": 10, "percent_of_heat": 2.3}, {"branch": 3, "at": "q = (0, 1/5, 0)", "equivalent_wavevectors": 2, "frequency_cm-1": 49, "speed_km_per_s": 6.6, "lifetime_ps": 7.4, "percent_of_heat": 2.2}, {"branch": 2, "at": "q = (1/11, 0, 0)", "equivalent_wavevectors": 2, "frequency_cm-1": 21, "speed_km_per_s": 3.6, "lifetime_ps": 16, "percent_of_heat": 1.8}, {"branch": 2, "at": "q = (0, 1/5, −1/3)", "equivalent_wavevectors": 2, "frequency_cm-1": 36, "speed_km_per_s": 3.5, "lifetime_ps": 11, "percent_of_heat": 1.5}, {"branch": 3, "at": "q = (1/11, −1/5, 0)", "equivalent_wavevectors": 2, "frequency_cm-1": 52, "speed_km_per_s": 4.8, "lifetime_ps": 7.9, "percent_of_heat": 1.5}, {"branch": 2, "at": "q = (0, 1/5, 0)", "equivalent_wavevectors": 2, "frequency_cm-1": 27, "speed_km_per_s": 3.5, "lifetime_ps": 16, "percent_of_heat": 1.4}, {"branch": 6, "at": "q = (0, 1/5, −1/3)", "equivalent_wavevectors": 2, "frequency_cm-1": 81, "speed_km_per_s": 4.6, "lifetime_ps": 5.4, "percent_of_heat": 1.2}], "heat_capacity_weighted_anharmonic_linewidth_percent_of_frequency": 1.8, "cubic_forces_at_classical_thermal_displacements_percent_of_harmonic": 11, "four_phonon_percent_of_heat_carrying_phonons_scattering": 15, "tunnelling_percent_of_conductivity": 6}, "structure": {"cell": {"a": 3.385, "b": 9.813, "c": 10.438, "alpha": 115.7, "beta": 89.79, "gamma": 99.26}, "sites": [["Li", "2i", 0.0112, 0.3208, 0.0007], ["C", "2i", 0.0815, 0.7614, 0.3146], ["C", "2i", 0.2056, 0.5496, 0.3126], ["C", "2i", 0.2854, 0.7755, 0.5478], ["O", "2i", 0.4545, 0.2152, 0.0009], ["N", "2i", 0.0266, 0.6554, 0.1828], ["N", "2i", 0.1058, 0.5213, 0.1815], ["N", "2i", 0.1945, 0.6998, 0.4006], ["N", "2i", 0.2611, 0.9222, 0.6256], ["N", "2i", 0.37, 0.9456, 0.7574], ["N", "2i", 0.4025, 0.707, 0.6227], ["N", "2i", 0.4531, 0.8191, 0.7557], ["H", "2i", 0.0414, 0.8796, 0.3529], ["H", "2i", 0.29, 0.4699, 0.3493], ["H", "2i", 0.4156, 0.114, 0.9153], ["H", "2i", 0.4645, 0.1954, 0.0865]], "relaxed_in": "r²SCAN+rVV10", "starting_structure": "a measured one from the Crystallography Open Database"}, "ground_state": {"method": "r²SCAN+rVV10", "program": "dft", "energy_above_hull_meV_per_atom": 234, "magnetic_order": "none"}, "notes_on_the_results": {"notes": ["The isotopes' scattering is by Tamura's formula, with each atom's density of modes from our own sum over 10,416 wavevectors, in place of phono3py's widths.", "The four-phonon rates are our own sum of the golden rule. Beside the quartic constants, their amplitude has the cubic ones in second order, which cancel much of the quartic term where stiff bonds swing.", "Resonances, which the three-phonon rates already count, are subtracted from the four-phonon ones, and a rate that then falls below zero is set to zero.", "The direction of the lowest principal value lies 25° from b.", "The conductivity along c may not be converged, since the mesh of phonons has no more wavevectors along c than the coarser one that checks it.", "The conductivity would be 22% higher without four-phonon scattering, and 6% lower in the relaxation-time approximation.", "Our own correction for the longest sound waves, which phono3py's mesh samples poorly, gives 13% of the conductivity.", "The grains' walls are taken to scatter every phonon. The conductivity in grains includes 0.23 W/(m K) of tunnelling, which was calculated again with the walls' scattering added to the modes' widths. The values by axis within one grain include tunnelling.", "Tunnelling isn't calculated again for the mean values without four-phonon scattering and with one isotope of each element, but is held at 0.23 W/(m K).", "By the fitted force constants, the lowest optical mode at Γ is 59 cm⁻¹, moving the atoms mostly along a, with 58% of its kinetic energy on N (14% on N5 and 11% on N7) and 26% on O; and the lowest mode of the waves that double the cell, at q = (0, 0, 1/2), is 17 cm⁻¹, moving the atoms mostly along a, with 53% of its kinetic energy on N (15% on N2 and 13% on N1), 25% on O and 11% on Li. Under 40 cm⁻¹ the fit can be off by tens of cm⁻¹, and can hide a weak instability. A mode can be low because its atoms are heavy, so these shares needn't show which atom is held most loosely.", "In its harmonic spectrum, by frozen waves, a mode at Γ or on the zone's boundary is too soft, beside the calculation's noise, to be sure of its frequency or that it's real."]}, "run_times": {"this_property": ["Drawing of randomly displaced supercells: 8 s on 4 vCPUs (AMD EPYC).", "r²SCAN+rVV10 single point, 146 runs: from 4 s (96 atoms, 4 k-points) to 22 s (160 atoms, 2×2×2 k-mesh) on 16 vCPUs, summing to 24 min.", "r²SCAN DFPT permittivity and Born charges with their ground state (32 atoms, 40 k-points, further k-points of its own for the field's response): 17 s on 16 vCPUs (AMD EPYC).", "phono3py and our own script, phonon Boltzmann transport with three-phonon scattering and randomly sampled four-phonon processes, after a fit of force constants to given forces (32 atoms, 165 three-phonon q-points): 59 min on 60 vCPUs (AMD EPYC).", "Together these used 66 vCPU-hours."]}}